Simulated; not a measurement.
{"formula": "PrDyO2(OH)2", "space_group": "Pm", "property": "effective masses", "method": {"name": "r²SCAN without spin–orbit coupling or phonons, as the bare bands' conductivity masses, averaged over each edge's carriers at 300 K", "program": "Our DFT code and BoltzTraP2 26.3.1", "known_error": "We have no test with 4f electrons in the core, and in our tests against HSE06 with spin–orbit coupling, r²SCAN's mean masses were 8% off for the electrons of 12 semiconductors and 13% off for the holes of nine, which were mostly too light."}, "notes": ["A carrier's mass is the harmonic mean over directions.", "The distance to the next band is the least at one k-point, among the states within 0.1 eV of the edge.", "Real 4f levels, which are left out, can lie within the gap, and then take the place of a band edge.", "Coordinates of k are in the reciprocal axes of the conventional cell.", "The remaining notes are on the crystal's structure and ground state.", "Pr and Dy are calculated as trivalent, with their 4f electrons held in the core, so those moments and levels are left out. Their PAW files are pslibrary's, regenerated with an added f projector that was set by agreement with VASP.", "Pr's filled 4f level can really lie above the anions' bands, and narrow the gap greatly.", "The gap in r²SCAN is usually too narrow, unless a real 4f level lies inside it."], "values": {"electron_mass_mₑ": 0.54, "electron_masses_by_direction_mₑ": {"along b": 0.47, "at 8° from a": 0.58, "at 8° from the normal to the ab plane": 0.59}, "electron_density_of_states_mass_mₑ": 0.53, "effective_density_of_conduction_states_at_300_K_per_cm3": 9.6e+18, "conduction_bottom_at": "Γ", "distance_to_the_next_conduction_band_eV": 0.7, "hole_mass_mₑ": 2.1, "hole_masses_by_direction_mₑ": {"along a": 1.4, "along b": 1.7, "normal to the ab plane": 6.4}, "hole_density_of_states_mass_mₑ": 2.3, "effective_density_of_valence_states_at_300_K_per_cm3": 8.7e+19, "valence_top_at": "zone-boundary point k = (0, 0, 0.5)", "distance_to_the_next_valence_band_eV": 0.32}, "structure": {"cell": {"a": 4.371, "b": 3.75, "c": 6.166, "beta": 108.65}, "sites": [["Pr", "1a", 0, 0, 0], ["Dy", "1b", 0.3326, 0.5, 0.6172], ["O", "1a", 0.4218, 0, 0.8391], ["O", "1a", 0.4282, 0, 0.3817], ["O", "1b", 0.8937, 0.5, 0.7474], ["O", "1b", 0.9227, 0.5, 0.2609], ["H", "1a", 0.6591, 0, 0.4168], ["H", "1b", 0.7064, 0.5, 0.2688]], "relaxed_in": "r²SCAN", "starting_structure": "a calculated one from the Open Quantum Materials Database"}, "ground_state": {"method": "r²SCAN", "program": "our DFT code", "energy_above_hull_meV_per_atom": 13, "magnetic_order_without_4f_moments": "none"}, "run_times": {"this_property": ["Our DFT code, r²SCAN single point with band energies, 2 runs (8 atoms, 90 k-points): 17 s (bands at 162 k-points) and 20 s (bands at 254 k-points) on 4 vCPUs (Intel Xeon).", "Our DFT code, r²SCAN single point with band energies, 3 runs (8 atoms, 90 k-points): from 8 s to 10 s (both of those: bands at 320 k-points) on 16 vCPUs (Intel Xeon), summing to 28 s.", "BoltzTraP2, band interpolation and Boltzmann transport (8 atoms, 3 bands, 670 irreducible k-points): 12 s on 4 vCPUs (AMD EPYC).", "Together these used 11 vCPU-minutes."]}}